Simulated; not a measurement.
{"formula": "YRhC2", "space_group": "Amm2", "property": "relaxed structure and formation energy", "method": {"name": "r²SCAN", "program": "dft", "known_error": "On alloys and other crystals with few anions or none in our tests, it missed measured formation enthalpies by 0.05 eV per atom and volumes by 1.5% on average. Its competing phases and elements may have used any of our builds. Put on one zero, their energies agreed within 0.13 meV per atom in nine of ten, but about one magnetic run in fifty ended in another state."}, "notes": ["A learned potential took the relaxation's first steps, and DFT finished it. No distortion of lower symmetry was looked for, except any that an order of spins or orbitals brings, so the crystal may be unstable against one.", "The hull is built from a list of measured and predicted phases of these elements, in the same method. Most of those were relaxed by a learned potential and then loosely by DFT, which in a few left the potential's cell as it was.", "In our tests the cohesive energies of 22 transition metals missed by 0.4 eV per atom on average, and a compound carries its elements' errors in proportion.", "The states at the Fermi level are averaged over about 0.1 eV.", "The formation energy is relative to hcp Y (ferromagnetic in r²SCAN, unlike the real metal; the moments lower that metal by about 40 meV per Y atom), fcc Rh and graphite.", "Our list of phases has no other structure of this formula, so none was compared."], "structure": {"cell": {"a": 3.521, "b": 4.666, "c": 6.495}, "sites": [["Y", "2a", 0, 0, 0], ["Rh", "2b", 0.5, 0, 0.3758], ["C", "4e", 0.5, 0.144, 0.6872]], "relaxed_in": "r²SCAN", "before_relaxation": {"source": "a calculated one from the Alexandria database", "space_group": "Amm2", "cell": {"a": 3.533, "b": 4.705, "c": 6.531}, "sites": [["Y", "2a", 0, 0, 0], ["Rh", "2b", 0.5, 0, 0.3757], ["C", "4e", 0.5, 0.1436, 0.6889]]}}, "values": {"formation_energy_eV_per_atom": -0.434, "energy_above_hull_meV_per_atom": 13, "cohesive_energy_eV_per_atom": 6.63, "band_gap_eV": 0.0, "states_at_fermi_level_per_eV_per_atom": 0.18, "unenhanced_sommerfeld_coefficient_mJ_per_K2_per_mol_of_atoms": 0.43, "density_g_per_cm3": 6.72, "volume_Å3_per_atom": 13.34, "magnetic_order": "none", "dimensions_of_bonding": 3, "is_polar": true, "nearest_neighbours_Å": {"C–C": 1.34, "Rh–C": 2.06, "Y–C": 2.71}, "neighbours": {"Y": "8 C (4 at 2.71 and 4 at 2.77 Å), 6 Rh (2 at 3.01 and 4 at 3.03 Å) and 2 Y at 3.52 Å", "Rh": "4 C (2 at 2.06 and 2 at 2.13 Å) and 6 Y (2 at 3.01 and 4 at 3.03 Å)", "C": "1 C at 1.34 Å, 2 Rh at 2.06 and 2.13 Å and 4 Y (2 at 2.71 and 2 at 2.77 Å)"}, "shortest_distances_of_other_pairs_Å": {"Rh–Rh": 3.52}, "lowest_mixture_of_other_formulas": [{"formula": "Y8Rh5C12", "space_group": "C2/m", "share_of_atoms": 0.568, "formation_energy_eV_per_atom": -0.508, "structure_is_from": "the Materials Project"}, {"formula": "C", "share_of_atoms": 0.227}, {"formula": "YRh2", "space_group": "Fd-3m", "share_of_atoms": 0.204, "formation_energy_eV_per_atom": -0.774, "structure_is_from": "the Materials Project"}], "energy_above_that_mixture_meV_per_atom": 13}, "notes_on_the_results": {"notes": ["Through its 8 C, Y shares faces with 2 Y, edges with 4 Y and 8 Rh, and corners with 8 Y. Through its 4 C, Rh shares edges with 8 Y, and corners with 4 Rh (Rh–C–Rh 145°).", "The relaxed crystal is itself among the listed phases, one built by analogy with a form of YCoC₂.", "No lower state came from starting with parallel spins.", "Its electrons could fill whole bands, but these overlap the next by at least 0.78 eV."]}, "run_times": {"relaxation_and_ground_state": ["The learned potential PET-MAD, first guess at the structure, which DFT may not use (4 atoms): 11 s on 4 vCPUs (AMD EPYC).", "r²SCAN single point, 4 runs (4 atoms): from 3 s (576 k-points, light settings) to 8 s (576 k-points, spin-polarised, light settings) on 4 vCPUs (AMD EPYC), summing to 20 s.", "r²SCAN relaxation (4 atoms, 672 k-points, 7 steps): 13 s on 4 vCPUs (AMD EPYC).", "r²SCAN relaxation (4 atoms, 3,920 k-points, 6 steps): 27 s on 16 vCPUs (AMD EPYC).", "r²SCAN single point with band energies (4 atoms, 768 k-points, bands at 622 k-points): 9 s on 4 vCPUs (AMD EPYC).", "Together these used 11 vCPU-minutes."]}}